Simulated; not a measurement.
{"formula": "Sc3Ru3GeP2", "space_group": "P-62m", "property": "optical response and colour of a metal", "method": {"name": "r²SCAN", "program": "dft", "known_error": "In our tests on 21 metals, its reflectance near 633 nm missed the measured one by 4 percentage points in the median, but by 19 to 28 in copper, TiN and AuAl₂, and in an earlier test by 38 in VN."}, "notes": ["The spectrum is that of independent particles, without local fields or spin–orbit coupling. The free electrons' damping isn't calculated, but taken as 0.1 eV. The transitions between bands are smeared by 0.1 eV, and their lifetimes, which would smooth peaks and dips, are left out.", "A reflectance is a flat surface's at normal incidence, and the colour is that of its mirror reflection in daylight. They and ε are means over polarisations. The film is free-standing and has that mean ε, and the sunlight is AM1.5G. The sphere is far smaller than the wavelength, and a value for a range is a mean over photon energy. The dip is the lowest clear local minimum from 390 to 750 nm, and its place is only rough.", "The lowest plasmon is taken as the first energy at which ε₁ rises through zero with an ε₂ under 2, or under 5 if that zero is sharp. The strongest peak of energy loss can lie far higher. Over 8 eV ε₁ often grazes zero, so the plasmon can be many eV wide, and another zero could have counted. Its energy hasn't been tested against measurement."], "caution": "Some of these results are doubtful; see the notes after them.", "structure": {"cell": {"a": 6.602, "c": 3.665}, "sites": [["Sc", "3f", 0.4151, 0, 0], ["Ru", "3g", 0.7476, 0, 0.5], ["Ge", "1a", 0, 0, 0], ["P", "2d", "1/3", "2/3", 0.5]], "relaxed_in": "r²SCAN", "starting_structure": "a calculated one from the Open Quantum Materials Database"}, "values": {"unscreened_plasma_energy_of_free_electrons_eV": 3.88, "least_unscreened_plasma_energy_over_polarisations_eV": 1.35, "polarisation_of_plasmon_and_onset": "along c", "lowest_plasmon_eV": 20.73, "interband_onset_eV": null, "reflectance_percent": {"450 nm": 47, "550 nm": 43, "633 nm": 51, "650 nm": 51}, "permittivity_at_633_nm": {"ε1": 4.6, "ε2": 21}, "dip_in_reflectance": {"wavelength_nm": 550, "reflectance_percent": 43}, "interband_ε2": {"0.5 eV": 5.5, "0.75 eV": 8.7, "1 eV": 11, "1.25 eV": 15, "1.5 eV": 22, "2 eV": 19, "3 eV": 20, "5 eV": 8.5}, "colour_CIELAB": {"L*": 73, "a*": 4, "b*": -2, "C*": 4}, "sunlight_absorbed_by_an_opaque_piece_percent": 47, "daylight_through_a_10_nm_film_percent": 27, "width_of_hyperbolic_range_eV": 1.1, "absorption_of_a_small_sphere_in_water_um2_per_um3": {"400 to 700 nm": 11, "700 to 1350 nm": 5.2}, "mean_interband_ε2_from_800_to_2500_nm": 13}, "ground_state": {"method": "r²SCAN", "program": "dft", "energy_above_hull_meV_per_atom": 0, "magnetic_order": "none"}, "notes_on_the_results": {"notes": ["The free electrons' plasma energy is 3.88 eV (1.3 across c and 6.4 along c). The plasmon is given for light polarised along c, where the crystal conducts best. That polarisation's ε₁ first rises through zero at 1.57 eV, but with an ε₂ of 7.1 that is too damped to count as a plasmon. The lowest zero that is sharp, or has little loss, is the plasmon at 20.73 eV.", "Up to 8 eV, the mean ε₂ of the transitions between bands has local peaks of 24 at 1.8 eV and 20 at 3.0 eV. For light polarised along c, the ε₂ of the transitions between bands is already over 1 at 0.3 eV, the lowest energy that is looked at, so no onset is given. A clear window, in which it stays under 1 just above the plasmon, is looked for only where the plasmon lies under 5 eV.", "At 633 nm, by axis, ε is 5.1 + 25i across c and 3.6 + 13i along c. Depending on the polarisation, it reflects 55% across c and 42% along c, a contrast of 13 points.", "Between 0.5 and 5 eV, a small sphere of it in water absorbs with its most prominent peak at 1.48 eV, where its cross-section for each volume is 10 μm² per μm³ and ε is −3.3 + 6.4i for the polarisation that absorbs most. By 5 eV that cross-section has risen further, to 57. The sphere's plasmon needs ε₁ near −3.5 and a small ε₂.", "From 0.3 eV, the lowest energy that is looked at, to 1.40 eV the crystal is hyperbolic: ε₁ is negative for one polarisation and positive for another, and in both larger in size than ε₂. The loss matters least at 0.54 eV, where ε is 26 + 6.1i across c and −122 + 32i along c. Its upper end is set by the negative ε₁, and just beyond it ε is −6.2 + 6.4i along c.", "Its free electrons move almost only along one direction. Such a metal often opens a gap by a Peierls distortion, which needs a larger cell or less symmetry than the relaxation allows."]}, "run_times": {"this_property": ["r²SCAN single point with independent-particle optics (9 atoms, 588 k-points, 73 empty bands): 58 min on 4 vCPUs (AMD EPYC)."]}}